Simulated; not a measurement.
{"formula": "LuZrF7", "space_group": "P2_1", "property": "orbital make-up of the electronic states", "method": {"name": "r²SCAN, with Löwdin's projections of the states", "program": "our DFT code", "known_error": "In our tests on 61 crystals, our DFT code and VASP agreed within 0.05 eV on a centre and 1 point on a share nine times in ten, but another choice of orbitals often changes a share by 10 to 60% of itself, and typically moves a centre by 0.1 eV, or by 0.3 for an early metal's d and 0.7 for a metal's p."}, "notes": ["Our DFT code projects the states on free atoms' orbitals, made orthogonal by Löwdin's method, and our own script averages over energy, so counts and shares are approximate.", "A shell's centre is the mean energy of the middle 80% of its filled states, over all its element's atoms, and its marks are the means around their 10% and 90% points. Its count includes its share of the bonds, so a formally empty shell has one too.", "What a shell has below the lowest energy that is counted, as in the 2s bands of N, O and F, is left out, so its count can be short.", "Energies are from the valence-band top, and states are counted down to −12 eV. A shell may have gaps between its marks, so its centre is a mean and needn't be a level. Weight in a distant band can pull a mark far out, and the centre too.", "The shares of the highest filled and the lowest empty state are means over any states that are degenerate with them. Those within 0.3 eV can differ, since a flatter band nearby can outweigh that state.", "The rest of the states lies in shells that aren't named, such as most elements' outer s, or in no orbital, as between the atoms. Most metals' empty p shells aren't projected on, so their neighbours' counts and shares take in part of that weight.", "The d shell of Lu is wide enough to take in part of the neighbours' states, so its weight in the filled states can be too high.", "r²SCAN puts Lu's filled 4f levels too high, so their centre is too shallow, and their share of the highest filled states can be too high.", "These states are calculated without spin–orbit coupling, which would split Lu 4f.", "The remaining notes are on the crystal's structure and ground state.", "r²SCAN puts Lu's filled 4f levels above fluorine's 2p band, so a fluoride's gap can be too narrow in r²SCAN. In our tests two Lu fluorides' gaps lay 1.2 to 1.3 eV under those with Y in place of Lu, against 0.2 to 0.3 in HSE06.", "The gap of a halide in r²SCAN is typically 25 to 35% too narrow, by our tests."], "values": {"filled_shells": {"Lu 5d": {"electrons_per_atom": 0.9, "centre_eV": -2.87, "lower_mark_eV": -3.9, "upper_mark_eV": -1.5}, "Lu 4f": {"electrons_per_atom": 14.0, "centre_eV": -0.28, "lower_mark_eV": -0.9, "upper_mark_eV": -0.1}, "Zr 4d": {"electrons_per_atom": 1.5, "centre_eV": -3.26, "lower_mark_eV": -4.2, "upper_mark_eV": -1.9}, "F 2p": {"electrons_per_atom": 5.5, "centre_eV": -2.11, "lower_mark_eV": -3.6, "upper_mark_eV": -0.8}}, "shares_within_0.3_eV_of_the_valence_band_top_percent": {"Lu 4f": 83, "F 2p": 16}, "shares_within_0.3_eV_of_the_conduction_band_bottom_percent": {"Zr 4d": 82, "F 2p": 13, "Lu 5d": 2, "the rest": 3}, "shares_of_the_highest_filled_state_percent": {"Lu 4f": 72, "F 2p": 27, "Lu 5d": 1}, "shares_of_the_lowest_empty_state_percent": {"Zr 4d": 79, "Lu 5d": 10, "F 2p": 8, "the rest": 2}}, "structure": {"cell": {"a": 5.961, "b": 5.71, "c": 8.135, "beta": 103.2}, "sites": [["Lu", "2a", 0.1502, 0, 0.1864], ["Zr", "2a", 0.3176, 0.9932, 0.7264], ["F", "2a", 0.0317, 0.2875, 0.0157], ["F", "2a", 0.0668, 0.2343, 0.7085], ["F", "2a", 0.1015, 0.7169, 0.711], ["F", "2a", 0.265, -0.0014, 0.4741], ["F", "2a", 0.3647, -0.006, 0.9786], ["F", "2a", 0.4302, 0.2546, 0.2639], ["F", "2a", 0.4267, 0.7329, 0.254]], "relaxed_in": "r²SCAN", "starting_structure": "a calculated one from the Materials Project"}, "ground_state": {"method": "r²SCAN", "program": "our DFT code", "energy_above_hull_meV_per_atom": 18, "magnetic_order": "none"}, "notes_on_the_results": {"notes": ["The remaining notes are on the crystal's structure and ground state.", "Another structure of this formula, one built by analogy in space group P2_1/c, lies 5 meV per atom below the crystal."]}, "run_times": {"this_property": ["Our DFT code, r²SCAN single point with density of states (18 atoms, 100 k-points, 700-point k-mesh for the density of states): 56 s on 16 vCPUs (AMD EPYC)."]}}